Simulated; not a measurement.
{"film": "Ir", "face": "Ir(100)", "precursor": "Ir(cod)Cp", "co_reactants": ["O3", "H2"], "abbreviations": {"cod": "1,5-cyclooctadiene, C8H12", "CpH": "cyclopentadiene, C5H6", "Cp": "cyclopentadienyl, C5H5"}, "about": "A calculated cycle of thermal atomic layer deposition (ALD), in growth on one face of the film itself, so it says nothing of nucleation on another material. Its values are calculated, and use a measurement only where they say so. The precursor and the process may never have been tried, and volatility wasn't calculated. * marks an adsorbed species, (g) a gas and (s) a solid. Formulas show which atoms are joined, and no multiple bonds.", "caveat": "In rev-vdW-DF2's tests of this slab with Cl, CO and an adatom, a finer k-mesh than the energies' moved an energy of adsorption by up to 0.009 eV (0.5%), a wider cell (where the site was the same) by 0.02 eV (0.9%), and more held layers by 0.06 eV (3.3%), where the percentages are of those energies' mean size. This face is as it was cut. A real clean Ir(100) takes on a denser, nearly hexagonal top layer, which many adsorbates undo, and which wasn't calculated.", "series": ["Thermal ALD on Ir(100) with O3 and then H2, in which the metal's precursor changes", "Thermal ALD on Ir(100) from Ir(cod)Cp, in which the co-reactant changes", "Thermal ALD from Ir(cod)Cp and O3 and then H2, in which the film or its face changes"], "conditions": "Ir(cod)Cp at 10 Pa for 2 s, then O3 at 100 Pa for 10 s, then H2 at 100 Pa for 10 s, each followed by 5 s in vacuum.", "method": {"slab": "The slab was cut from the crystal at rev-vdW-DF2's lattice (a = 3.859 Å), and is 7.7 Å thick, with its lowest 60% of atoms held. In rev-vdW-DF2 its surface energy is 22% above that of the lowest face that was tried, (111).", "dft": "Plane-wave PAW DFT in our DFT code. Each adsorbed fragment and each step was calculated alone on a slab about 11 to 14 Å wide. Learned potentials proposed poses and paths, and rev-vdW-DF2 gave the structures and the adsorbates' harmonic vibrations. r²SCAN+rVV10, optB88-vdW and RPBE are single points on those. optB88-vdW is close kin to rev-vdW-DF2, so their agreement shows little. RPBE has no dispersion, and can leave a molecule unbound on those structures, which acts as a false barrier to its landing, so its kinetics means little for bulky precursors.", "network": "The steps were listed by rule: the loss of each ligand, the scissions of small fragments, chosen transfers of H and of ligands, and the ways to volatile products. A step outside that list may be faster. A metal complex or silane that any of our cycles doses is taken only in the pose in which it lands, even where a step makes it on the face. Some have a form that is lower by 0.2 to about 2 eV, so such a step can be far too slow. A larger ligand breaks down only by the one or two routes that a rough search with the learned potential PET-MAD found easiest, and takes H in one order. That choice matters: for one Ru precursor, adding other cycles' carbon fragments cut the growth 7 to 600 times, and the precursor's own deposition thousands of times.", "rates": "Harmonic transition-state theory, on the adsorbates' own modes less a saddle's lowest, with those under 50 cm⁻¹ raised to that, and ideal gases with their full entropy. There's no tunnelling, and equivalent paths count once. Diffusion and a molecule's landing in its adsorbed state are assumed to have no barrier. An atom joins or leaves a solid, with no barrier, as a bare adatom. On a flat face a lone one usually lies well above the solid, so the last ligand may leave more easily at a real step or island. A metal atom can also do so with one of the face's O, as at a kink, and in a further run with one halogen. Either can give etching, which may or may not be real. Where DFT's layers of a compound film's own elements, or of Al or Zn, gather into islands, atoms also pass straight between those and the solids, which can speed etching as well as growth, though a step's values are a lone adatom's. Other atoms first have to leave theirs.", "simulation": "Our own mean-field rate equations, with 15 sites a nm² and nothing fitted to measurements, ran from the clean face for up to 100 cycles. Residues can go on building up for thousands, so even a growth that isn't marked as still changing may later fall, or stop. By-products never return, one with a metal, Si or B but no C or H leaves no faster than its vapour pressure in that functional allows (where it isn't also a reactant, and the calculated solids and 100 Pa of O2 can make it up; RPBE's is often many powers of ten above the others', and can give false etching), and the face keeps its structure. In a cycle, residues stay on top and block the face, and a solid that their chemical potentials favour is only noted. The precursor was also run by itself, on the steps that all its cycles on this face share, and once more with its metal's carbides, nitrides, oxides and phosphides free to grow and one atomic layer of the film within reach. Any carbon of its own can also become graphite, with no barrier, in a third such run, and in no other. In those three its own O, and its N except on a nitride, are crowded as its other fragments are. No other solid has a surface of its own, so the model can miss the growth of an oxide that ends a real window. The cycles ended sooner only where they repeated exactly, or were very slow to integrate. Any others are marked as still changing if their deposit varied by over 5% plus 0.005 atoms a nm² in the last 30, unless they swing. A swing's mean can depend on the time steps. Bare foreign adatoms that are under 1e-20 a site name no solid, unless the face also holds islands of them, or bare carbon chains.", "crowding": "A fragment's binding weakens as in DFT's layers of it, or of one with the same two or more atoms other than H, and steeply beyond the densest, which a small cell can make too sharp for a large ligand. Any other, and NH3, is raised by the layer's spreading pressure times its van der Waals footprint, and if it's volatile by at most its binding. Any attraction in DFT's layers is left out, unless single atoms gather into islands. A gas with a calculated vapour pressure counts as volatile above 1e-4 Pa, a sharp switch that can itself start or stop the growth. Only this cycle's own layers lend their curves, so another cycle on this face may crowd the same fragment differently. A molecule that may lie on top of the layer takes almost no room, so one that evaporates slowly can pile up past a layer. A metal complex's saddle is raised as its reactants are, and any other by the mean of its two sides. There are no hydrogen bonds between unlike species, so NH3 and H2O are hindered too much. In 5678 of our rev-vdW-DF2 calculations of a fragment or a saddle in a layer of another, made after this rule was chosen, the mean rise was 0.52 eV, and 0.80 eV by this rule, whose mean error was 0.50 eV (77% of the rises' mean size). 40% of those layers were of O, CO, Cl or F, and 75% on pure metals. A full layer can jam, since a step's products need their whole size in it, which can give a false lack of growth. Growth can be very sensitive to those sizes: making one residue 7% smaller cut one cycle's a hundredfold, and giving fragments that differ only in H their own sizes, in place of one, moved some onsets by over 200 K, in several functionals alike. The model also assumes that H crowds only H, that bare metal atoms crowd only each other, that a co-reactant's own O, N, halogen, Si, B, Al or Zn species crowd only each other (but for O beside a halide or oxide precursor), and that all the rest crowd each other. In DFT's layers those groups do crowd each other. The assumption stands in for a real layer's defects and for reactions on top of it, so the groups' amounts can add up to more than a real face holds. One further run has a single group. Where a layer was calculated in two cells, and its lone fragment binds more strongly in the wider one than in the narrower, that gain is left out, as is any smaller repulsion."}, "checks_against_measurements": ["This model missed our pass mark against published processes (70% of each outcome right, and temperatures within 50 K, better than guessing their median and 75% in order). So did an earlier version, whose cases guided its changes. It ran at its own doses, on flat faces, and is fitted to no case, but wasn't built blind to any. Growth counted, self-limited or not, at any temperature that the paper tried, unless one foreign solid stayed favoured. The figures are rev-vdW-DF2's. Its new cases are too few for a pass. Of 6 processes that grew the metal, it grew it in 3, but all of those are just old cases with one more dose. In 6 that grew an oxide or a nitride, it grew no metal, but nothing else either. For 7 precursors, its temperatures of decomposition were a mean 219 K from the published ones (42% of the absolute temperature; +162 K with its sign), or 120 K (23%; +40 K) if their carbon can become graphite, against 85 K for guessing their median. Many of the published ones are only upper bounds, and one is disputed. On the old cases, which are no test of the changes, it grew the metal in 19 of the 24 that did (RPBE in 4, and rev-vdW-DF2 in 2 if every adsorbate crowds every other), and wrongly in 3 of the 11 that didn't. It was off by 78 K (16%; +58 K) in 18 lowest reported temperatures of growth, against 47 K for guessing, and by 267 K (50%; +255 K) in 8 of decomposition, or 126 K (24%; +37 K) with graphite, against 86 K. Temperatures outside 50 to 650 °C count as those ends, and without graphite 9 of the 15 precursors didn't decompose below 650 °C. Most of the processes that grew the metal burn the ligands of Ru, Rh or Ir, and none confirms the model's growth from a chloride, or of a silicide or an aluminide.", "The model also missed our pass mark on published processes for Co, Cu, Ni, Pt, W and four nitrides, with no silicide or aluminide among them. They were listed beforehand, but the model was then changed after runs on closely related cycles, and a few weren't calculated. In rev-vdW-DF2 it grew the metal in 13 of 15 that did (7 if every adsorbate crowds every other, and 4 in RPBE), though two of those were only a Cu precursor's own decomposition. The count stayed at 13 until more of nitrogen's steps were added, which made it 14, but that came after these results had been seen, so the gain is no test. It grew the metal in just 2 of 12 more that had been set aside as poorer tests. It grew a conducting nitride in 2 of 10 that did, and only from 450 °C. Of 28 that gave an oxide, another nitride or nothing, it wrongly grew the conductor in 11 (4 with that crowding), and nothing in 14. With O₂ or O₃ as the only co-reactant, all 12 processes of Co, Cu, Ni and W really gave oxides, but it gave the metal in 7. It was off by a mean 122 K (23% of the absolute temperature; +89 K with its sign) in 11 lowest reported temperatures of growth, most of all on the nitrides, against 79 K for guessing their median. In 11 temperatures of decomposition, many only bounds and none on Cu or Ni, it was off by 264 K (51%; +264 K), or 135 K (26%; +84 K) with graphite, against 66 K. Those figures count as 650 °C the 2 that didn't grow below that, and the 7 that didn't decompose (1 with graphite).", "Against the tabulated enthalpies of 26 whole reactions of 12 precursors (halides, carbonyls and RuO₄), for each molecule of precursor, the mean absolute error was 1.57 eV (47% of the mean size) in rev-vdW-DF2, 1.59 (47%) in r²SCAN+rVV10, 1.94 (57%) in optB88-vdW and 1.76 (52%) in RPBE. Every one was too far uphill in every method, so the methods' spread doesn't show this error. VASP repeated three of them in all but RPBE, and was a further 0.05 to 0.36 eV uphill (2% to 13% of the error). In rev-vdW-DF2, 93 differences between them of over 0.3 eV (5.1 on average) were 15% off, and 95% had the right sign. So rev-vdW-DF2 missed our pass mark (0.5 eV and 15%). For 3 that burn two precursors' ligands, the mean absolute error was 5.53 eV (8.9% of the mean size) in rev-vdW-DF2, 4.46 (7.1%) in r²SCAN+rVV10, 5.67 (9.1%) in optB88-vdW and 4.88 (7.8%) in RPBE. So rev-vdW-DF2 missed our pass mark (the same).", "Against 15 barriers of small molecules on Ru, Rh, Ir and NiAl, derived from measurements (three are those of functionals that match molecular beams, one of them RPBE), the mean absolute error was 0.41 eV (46% of the mean size) in rev-vdW-DF2, 0.50 (55%) in r²SCAN+rVV10, 0.35 (39%) in optB88-vdW and 0.16 (18%) in RPBE. On average rev-vdW-DF2 put the 7 from the gas 0.56 eV (77%) too low, the 5 splittings on the surface 0.29 eV (31%) too low and the 3 recombinations 0.28 eV (22%) too high. In rev-vdW-DF2, 29 differences between them of over 0.2 eV (0.87 on average) were 58% off, and 86% had the right sign. So rev-vdW-DF2 missed our pass mark (0.2 eV and 25%, with differences under 50% off and 85% right in sign). RPBE met it. Trends between faces are barely tested. No measured case had a halogen, a precursor or a large ligand, or was on Mo or a silicide.", "Against 9 binding energies of H, O and small molecules on Ru, Rh and Ir, derived from measurements, the mean absolute error was 0.33 eV (29% of the mean size) in rev-vdW-DF2, 0.49 (43%) in r²SCAN+rVV10, 0.33 (29%) in optB88-vdW and 0.29 (25%) in RPBE. In rev-vdW-DF2, all of them were too strong. RPBE's error is mostly that of NH₃ and two alkanes, which it binds too weakly or not at all. In rev-vdW-DF2, 7 differences between them of over 0.2 eV (0.61 on average) were 25% off, and 100% had the right sign. So rev-vdW-DF2 missed our pass mark (0.2 eV and 25%, with differences under 50% off and 85% right in sign). Trends between faces are barely tested. No measured case had a halogen, a precursor or a large ligand, or was on Mo or a compound."], "this_network": {"fragments": 161, "steps": {"with a saddle": 262, "with no saddle on their lowest proposed path": 4, "with an estimated top": 8, "dropped, since a fragment of theirs falls apart by itself": 2, "left out for want of a value": 1}, "layers": 13, "left_out": ["C2H5* → CH3* + CH2*"]}, "how_steps_are_given": "Each functional's list is the reaction energy and the barrier (electronic, in eV), and log10 of the rate constant per second at 200, 300 and 400 °C. All are for the bare face, and count from reactants that lie apart, so crowding changes them. A rate is the constant times each reactant's coverage, and a landing's is for one site at its dose's pressure. The bonds and the prefactor are rev-vdW-DF2's, and the prefactor goes with the electronic barrier at 300 °C. The lists of fastest steps rank only scissions, chosen transfers and desorption, and not additions or most other reverse steps, which may be faster.", "cycle": {"simulation": "rev-vdW-DF2's at 300 °C", "outcome": "self-limited growth", "its last cycle's balance for each Ir atom, to two figures, without traces but with side reactions, which an endless supply of gas can make huge": "Ir(cod)Cp(g) + 9.6e+06 O3(g) + 2.9 H2(g) → Ir(s) + 13 CO2(g) + 1.4e+07 O2(g) + 12 H2O(g)", "route": "One closed route along that cycle's net flows, for one unit of Ir. Others run beside it, so its net reaction needn't be the balance. On balance this route takes up no H2.", "net": {"reaction": "Ir(cod)Cp(g) + 69/2 O3(g) → Ir(s) + 13 CO2(g) + 69/2 O2(g) + 17/2 H2O(g)", "electronic energy, and free energy at 200, 300 and 400 °C with each gas at 1 bar, in eV": {"rev-vdW-DF2": [-117.51, -131.35, -134.37, -137.3], "r²SCAN+rVV10": [-133.8, -147.64, -150.65, -153.59], "optB88-vdW": [-119.33, -133.17, -136.18, -139.12], "RPBE": [-122.45, -136.29, -139.31, -142.24]}, "agreement": "The functionals agree on the sign at 300 °C, where they differ by up to 16.28 eV, or 12% of its mean size.", "by_other_methods": {"about": "Enthalpy at 298 K, partly from measurement. The gases and the solid's free atoms are in each method, in Gaussians, with rev-vdW-DF2's vibrations. The atoms condense by their elements' measured enthalpies of sublimation (CRC Handbook, 2000), and a compound forms from its elements in rev-vdW-DF2. It has no spin–orbit coupling, whose lowering of a heavy atom would put deposition further downhill. No rate or simulation uses it. Against the tabulated enthalpies of 12 reductions of gaseous halides and oxides by H₂, the mean absolute error was 0.46 eV (20% of the mean size) in ωB97M-V, 0.55 (23%) in ωB97M(2) and 0.35 (15%) in CCSD(T). So ωB97M-V missed our pass mark (0.5 eV and 15%). On the 26 reactions by which the slabs' methods were checked, the mean absolute error was 0.72 eV (21% of the mean size) in ωB97M-V, 0.85 (25%) in ωB97M(2) and 0.32 (9.4%) in CCSD(T). On the 3 that burn ligands, the mean absolute error was 1.68 eV (2.7% of the mean size) in ωB97M-V, 1.68 (2.7%) in ωB97M(2) and 0.32 (2.1%) in CCSD(T) (on the 1 that gave a value). No scored case had Rh or Ir.", "enthalpy_at_25_°C_eV": {"CCSD(T)": -129.86, "ωB97M-V": -140.23, "ωB97M(2)": -138.35}}}, "doses": [{"dose": "Ir(cod)Cp", "sum": "Ir(cod)Cp(g) → Ir(s) + CCHCHCCCHCHC* + CHCHCCHC* + 5 H2(g)", "steps": [{"step": "Ir(cod)Cp(g) → Ir(cod)(Cp)*", "rev-vdW-DF2": [-1.78, 0.0, 3.6, 3.6, 3.5], "r²SCAN+rVV10": [-2.21, 0.0, 3.6, 3.6, 3.5], "optB88-vdW": [-1.71, 0.0, 3.6, 3.6, 3.5], "RPBE": [-0.07, 0.0, -0.5, -0.5, -0.5]}, {"step": "Ir(cod)(Cp)* → Ir(cod)* + (Cp)*", "note": "Its top is the highest of several saddles.", "rev-vdW-DF2": [-3.95, 0.22, 10.1, 10.4, 10.7], "r²SCAN+rVV10": [-4.2, 0.21, 10.1, 10.5, 10.7], "optB88-vdW": [-3.96, 0.22, 10.1, 10.5, 10.7], "RPBE": [-3.29, 0.19, 10.4, 10.7, 10.9], "bonds_at_the_saddle": "Ir–C 2.33 Å", "log10_prefactor": 12.4}, {"step": "Ir(cod)* → Ir(cyclo[CCH2CH2CHCHCH2CH2CH])* + H*", "rev-vdW-DF2": [-0.24, 0.55, 8.3, 9.1, 9.6], "r²SCAN+rVV10": [-0.46, 0.46, 9.3, 9.9, 10.3], "optB88-vdW": [-0.04, 0.7, 6.7, 7.7, 8.4], "RPBE": [0.33, 0.92, 4.4, 5.8, 6.8], "bonds_at_the_saddle": "C–H 1.43 Å", "log10_prefactor": 13.9}, {"step": "Ir(cyclo[CCH2CH2CHCHCH2CH2CH])* → Ir* + cyclo[CCH2CH2CHCHCH2CH2CH]*", "note": "In DFT further bonds parted beyond its top.", "rev-vdW-DF2": [0.47, 2.0, 3.9, 5.3], "r²SCAN+rVV10": [0.46, 1.11, 2.6, 4.5, 5.7], "optB88-vdW": [0.44, 1.26, 1.0, 3.1, 4.6], "RPBE": [0.76, 1.67, -3.3, -0.5, 1.6], "bonds_at_the_saddle": "Ir–C 2.31 Å", "log10_prefactor": 14.2}, {"step": "cyclo[CCH2CH2CHCHCH2CH2CH]* → cyclo[CCCH2CH2CHCHCH2CH2]* + H*", "rev-vdW-DF2": [-0.8, 0.12, 12.7, 12.8, 12.8], "r²SCAN+rVV10": [-0.87, 0.08, 13.0, 13.0, 13.1], "optB88-vdW": [-0.7, 0.16, 12.2, 12.4, 12.5], "RPBE": [-0.66, 0.16, 12.2, 12.3, 12.5], "bonds_at_the_saddle": "C–H 1.45 Å", "log10_prefactor": 13.8}, {"step": "cyclo[CCCH2CH2CHCHCH2CH2]* → cyclo[CCCH2CH2CCHCH2CH2]* + H*", "rev-vdW-DF2": [-0.44, 0.19, 11.9, 12.1, 12.3], "r²SCAN+rVV10": [-0.63, 0.16, 12.3, 12.4, 12.5], "optB88-vdW": [-0.42, 0.26, 11.2, 11.6, 11.8], "RPBE": [-0.45, 0.26, 11.2, 11.5, 11.8], "bonds_at_the_saddle": "C–H 1.53 Å", "log10_prefactor": 13.8}, {"step": "cyclo[CCCH2CH2CCHCH2CH2]* → cyclo[CCCH2CH2CCCH2CH2]* + H*", "rev-vdW-DF2": [-0.57, 0.11, 12.9, 12.9, 12.9], "r²SCAN+rVV10": [-0.53, 0.2, 11.9, 12.1, 12.2], "optB88-vdW": [-0.5, 0.18, 12.1, 12.2, 12.4], "RPBE": [-0.44, 0.22, 11.7, 11.9, 12.1], "bonds_at_the_saddle": "C–H 1.46 Å", "log10_prefactor": 13.9}, {"step": "cyclo[CCCH2CH2CCCH2CH2]* → cyclo[CCCH2CH2CCCH2CH]* + H*", "rev-vdW-DF2": [-0.18, 0.83, 6.0, 7.3, 8.2], "r²SCAN+rVV10": [-0.3, 0.66, 7.8, 8.8, 9.4], "optB88-vdW": [-0.1, 0.91, 5.2, 6.6, 7.6], "RPBE": [-0.09, 0.88, 5.4, 6.8, 7.8], "bonds_at_the_saddle": "C–H 1.55 Å", "log10_prefactor": 14.6}, {"step": "cyclo[CCCH2CH2CCCH2CH]* → cyclo[CCCH2CH2CCCHCH]* + H*", "rev-vdW-DF2": [-0.14, 1.13, 3.8, 5.6, 6.9], "r²SCAN+rVV10": [-0.26, 1.06, 4.6, 6.3, 7.5], "optB88-vdW": [-0.09, 3.3, 5.2, 6.6], "RPBE": [-0.09, 1.17, 3.4, 5.3, 6.6], "bonds_at_the_saddle": "C–H 1.55 Å", "log10_prefactor": 15.6}, {"step": "cyclo[CCCH2CH2CCCHCH]* → cyclo[CCCH2CHCCCHCH]* + H*", "rev-vdW-DF2": [-0.08, 0.92, 4.6, 6.1, 7.1], "r²SCAN+rVV10": [-0.2, 0.89, 4.9, 6.3, 7.3], "optB88-vdW": [0.0, 1.01, 3.6, 5.3, 6.4], "RPBE": [0.04, 1.05, 3.3, 5.0, 6.2], "bonds_at_the_saddle": "C–H 1.35 Å", "log10_prefactor": 14.2}, {"step": "cyclo[CCCH2CHCCCHCH]* → CCH2CHCCCHCHC*", "rev-vdW-DF2": [-0.76, 1.25, 1.0, 3.2, 4.8], "r²SCAN+rVV10": [-0.9, 1.35, -0.1, 2.3, 4.0], "optB88-vdW": [-0.79, 1.19, 1.7, 3.8, 5.3], "RPBE": [-0.77, 1.22, 1.3, 3.5, 5.1], "bonds_at_the_saddle": "C–C 2.02 Å", "log10_prefactor": 14.2}, {"step": "CCH2CHCCCHCHC* → CCHCHCCCHCHC* + H*", "rev-vdW-DF2": [-0.18, 0.79, 6.2, 7.4, 8.3], "r²SCAN+rVV10": [-0.28, 0.78, 6.3, 7.5, 8.4], "optB88-vdW": [-0.1, 0.87, 5.3, 6.7, 7.7], "RPBE": [-0.06, 0.89, 5.1, 6.5, 7.5], "bonds_at_the_saddle": "C–H 1.47 Å", "log10_prefactor": 14.4}, {"step": "(Cp)* → CHCHCHCHCH*", "rev-vdW-DF2": [0.34, 0.94, 3.0, 4.7, 5.9], "r²SCAN+rVV10": [0.29, 0.91, 3.4, 5.0, 6.2], "optB88-vdW": [0.36, 0.99, 2.5, 4.3, 5.6], "RPBE": [0.38, 0.98, 2.6, 4.4, 5.6], "bonds_at_the_saddle": "C–C 1.98 Å", "log10_prefactor": 13.0}, {"step": "CHCHCHCHCH* → CHCHCCHCH* + H*", "note": "Its lowest proposed path had no saddle. Any further barrier is the height of a pose on that path over the lowest one.", "rev-vdW-DF2": [-0.85, 0.0, 13.0, 13.1, 13.1], "r²SCAN+rVV10": [-1.06, 0.0, 13.0, 13.1, 13.1], "optB88-vdW": [-0.8, 0.0, 13.0, 13.1, 13.1], "RPBE": [-0.77, 0.0, 13.0, 13.1, 13.1], "log10_prefactor": 13.1}, {"step": "CHCHCCHCH* → CHCHCCHC* + H*", "rev-vdW-DF2": [0.44, 1.2, 1.8, 3.9, 5.3], "r²SCAN+rVV10": [0.37, 1.21, 1.7, 3.8, 5.2], "optB88-vdW": [0.48, 1.25, 1.3, 3.4, 4.9], "RPBE": [0.5, 1.24, 1.3, 3.4, 4.9], "bonds_at_the_saddle": "C–H 1.46 Å", "log10_prefactor": 14.4}, {"step": "2 H* → H2*, with no saddle by assumption", "times": "5", "note": "Many starts of H2* fell apart as they relaxed on the learned potential PET-MAD, so the simulation lets it split and rejoin with no saddle, beside any path that has one. DFT didn't test that.", "reaction_energy_eV": {"rev-vdW-DF2": 1.24, "r²SCAN+rVV10": 1.51, "optB88-vdW": 1.13, "RPBE": 1.04}}, {"step": "H2* → H2(g)", "times": "5", "rev-vdW-DF2": [0.05, 0.05, 11.7, 11.6, 11.6], "r²SCAN+rVV10": [0.07, 0.07, 11.5, 11.5, 11.4], "optB88-vdW": [0.06, 0.06, 11.5, 11.5, 11.5], "RPBE": [-0.03, 0.0, 12.6, 12.3, 12.2], "log10_prefactor": 12.1}, {"step": "Ir* → Ir(s)", "reaction_energy_eV": {"rev-vdW-DF2": -0.85, "r²SCAN+rVV10": -0.91, "optB88-vdW": -0.74, "RPBE": -0.7}}]}, {"dose": "O3", "sum": "CCHCHCCCHCHC* + CHCHCCHC* + 69/2 O3(g) → 13 CO2(g) + 69/2 O2(g) + 7/2 H2O(g) + 5 O*", "steps": [{"step": "CCHCHCCCHCHC* → CHCHCCCHCHC* + C*", "rev-vdW-DF2": [-0.45, 1.45, -1.2, 1.4, 3.2], "r²SCAN+rVV10": [-0.53, 1.59, -2.7, 0.2, 2.2], "optB88-vdW": [-0.36, 1.48, -1.5, 1.2, 3.0], "RPBE": [-0.43, 1.39, -0.5, 2.0, 3.7], "bonds_at_the_saddle": "C–C 2.02 Å", "log10_prefactor": 14.2}, {"step": "CHCHCCCHCHC* → CCHCHCC* + C2H2*", "rev-vdW-DF2": [-0.05, 1.35, -0.7, 1.7, 3.4], "r²SCAN+rVV10": [-0.14, 1.39, -1.1, 1.4, 3.2], "optB88-vdW": [-0.06, 1.36, -0.9, 1.6, 3.3], "RPBE": [-0.1, 1.36, -0.9, 1.6, 3.3], "bonds_at_the_saddle": "C–C 2.02 Å", "log10_prefactor": 13.6}, {"step": "CCHCHCC* → CCHCHC* + C*", "rev-vdW-DF2": [-0.43, 1.38, -0.4, 2.0, 3.8], "r²SCAN+rVV10": [-0.5, 1.5, -1.7, 1.0, 2.9], "optB88-vdW": [-0.3, 1.49, -1.6, 1.1, 3.0], "RPBE": [-0.45, 1.35, -0.1, 2.3, 4.0], "bonds_at_the_saddle": "C–C 1.87 Å", "log10_prefactor": 14.2}, {"step": "O3(g) → O2* + O*", "times": "69/2", "note": "No minimum was found for O3*, whose pieces stand for it.", "rev-vdW-DF2": [-5.43, 0.0, 5.1, 5.0, 5.0], "r²SCAN+rVV10": [-5.93, 0.0, 5.1, 5.0, 5.0], "optB88-vdW": [-5.52, 0.0, 5.1, 5.0, 5.0], "RPBE": [-4.49, 0.0, 5.1, 5.0, 5.0]}, {"step": "O2* → O2(g)", "times": "69/2", "rev-vdW-DF2": [2.0, 2.0, -4.0, -0.4, 2.1], "r²SCAN+rVV10": [1.94, 1.94, -3.5, 0.0, 2.5], "optB88-vdW": [2.02, 2.02, -4.3, -0.6, 1.9], "RPBE": [1.32, 1.32, 3.2, 5.5, 7.1], "log10_prefactor": 17.1}, {"step": "CHCHCCHC* + O* → CHCHCCHCO*", "rev-vdW-DF2": [-0.2, 0.89, 3.3, 5.0, 6.1], "r²SCAN+rVV10": [-0.11, 0.98, 2.4, 4.2, 5.5], "optB88-vdW": [-0.18, 0.92, 3.1, 4.7, 5.9], "RPBE": [-0.39, 0.9, 3.3, 4.9, 6.1], "bonds_at_the_saddle": "C–O 2.02 Å", "log10_prefactor": 12.8}, {"step": "CHCHCCHCO* → CHCHCCH* + CO*", "rev-vdW-DF2": [-0.98, 0.33, 9.8, 10.4, 10.8], "r²SCAN+rVV10": [-1.05, 0.32, 10.0, 10.5, 10.9], "optB88-vdW": [-1.0, 0.36, 9.5, 10.1, 10.6], "RPBE": [-1.15, 0.33, 9.8, 10.4, 10.8], "bonds_at_the_saddle": "C–C 1.85 Å", "log10_prefactor": 13.3}, {"step": "CHCHCCH* + O* → CHCHCCHO*", "rev-vdW-DF2": [0.0, 1.12, 1.0, 3.1, 4.6], "r²SCAN+rVV10": [-0.09, 1.17, 0.5, 2.7, 4.3], "optB88-vdW": [-0.01, 1.08, 1.5, 3.5, 5.0], "RPBE": [0.04, 1.14, 0.9, 3.0, 4.5], "bonds_at_the_saddle": "C–O 2.17 Å", "log10_prefactor": 13.0}, {"step": "CHCHCCHO* → CHCHCCO* + H*", "rev-vdW-DF2": [0.07, 0.73, 8.1, 9.2, 10.0], "r²SCAN+rVV10": [0.16, 0.89, 6.4, 7.8, 8.8], "optB88-vdW": [0.1, 0.74, 8.0, 9.1, 9.9], "RPBE": [-0.14, 0.48, 10.8, 11.5, 11.9], "bonds_at_the_saddle": "C–H 1.58 Å", "log10_prefactor": 15.6}, {"step": "CHCHCCO* → CHCHC* + CO*", "rev-vdW-DF2": [-0.62, 0.45, 8.8, 9.7, 10.2], "r²SCAN+rVV10": [-0.75, 9.2, 10.0, 10.5], "optB88-vdW": [-0.68, 0.44, 9.0, 9.8, 10.3], "RPBE": [-0.78, 0.45, 8.9, 9.7, 10.2], "bonds_at_the_saddle": "C–C 1.94 Å", "log10_prefactor": 13.6}, {"step": "CCHCHC* + O* → CCHCHCO*", "rev-vdW-DF2": [-0.09, 1.01, 1.8, 3.6, 4.9], "r²SCAN+rVV10": [0.03, 1.08, 1.0, 3.0, 4.4], "optB88-vdW": [-0.21, 0.92, 2.7, 4.4, 5.6], "RPBE": [-0.31, 1.05, 1.4, 3.3, 4.7], "bonds_at_the_saddle": "C–O 2.13 Å", "log10_prefactor": 12.5}, {"step": "CCHCHCO* → CHCHC* + CO*", "rev-vdW-DF2": [-0.69, 0.79, 5.3, 6.8, 7.8], "r²SCAN+rVV10": [-0.83, 0.75, 5.7, 7.1, 8.0], "optB88-vdW": [-0.7, 0.82, 5.0, 6.5, 7.5], "RPBE": [-0.8, 0.77, 5.5, 6.9, 7.9], "bonds_at_the_saddle": "C–C 1.65 Å", "log10_prefactor": 13.7}, {"step": "CHCHC* + O* → CHCHCO*", "times": "2", "rev-vdW-DF2": [-0.12, 0.76, 4.9, 6.2, 7.2], "r²SCAN+rVV10": [-0.05, 0.88, 3.6, 5.2, 6.3], "optB88-vdW": [-0.09, 0.78, 4.6, 6.0, 7.0], "RPBE": [-0.29, 0.82, 4.2, 5.7, 6.8], "bonds_at_the_saddle": "C–O 2.00 Å", "log10_prefactor": 12.9}, {"step": "CHCHCO* → C2H2* + CO*", "times": "2", "rev-vdW-DF2": [-1.49, 0.05, 12.3, 12.4, 12.5], "r²SCAN+rVV10": [-1.59, 0.04, 12.5, 12.6, 12.6], "optB88-vdW": [-1.53, 0.07, 12.2, 12.3, 12.3], "RPBE": [-1.63, 0.05, 12.3, 12.4, 12.5], "bonds_at_the_saddle": "C–C 1.70 Å", "log10_prefactor": 12.9}, {"step": "C2H2* + O* → CHCHO*", "times": "3", "rev-vdW-DF2": [0.42, 1.32, -1.3, 1.1, 2.9], "r²SCAN+rVV10": [0.38, 1.36, -1.8, 0.8, 2.6], "optB88-vdW": [1.33, -1.4, 1.1, 2.8], "RPBE": [0.44, 1.35, -1.7, 0.8, 2.6], "bonds_at_the_saddle": "C–O 1.91 Å", "log10_prefactor": 12.7}, {"step": "CHCHO* → HCO* + CH*", "times": "3", "rev-vdW-DF2": [-0.62, 1.0, 3.1, 4.8, 6.1], "r²SCAN+rVV10": [-0.67, 1.11, 1.9, 3.9, 5.3], "optB88-vdW": [-0.52, 1.01, 3.0, 4.8, 6.1], "RPBE": [-0.6, 0.88, 4.4, 5.9, 7.0], "bonds_at_the_saddle": "C–C 1.88 Å", "log10_prefactor": 13.7}, {"step": "HCO* → CO* + H*", "times": "6", "rev-vdW-DF2": [-0.87, 0.71, 7.1, 8.4, 9.3], "r²SCAN+rVV10": [-0.95, 0.84, 5.7, 7.2, 8.3], "optB88-vdW": [-0.91, 0.65, 7.7, 8.9, 9.7], "RPBE": [-1.19, 10.3, 11.0, 11.5], "bonds_at_the_saddle": "C–H 1.17 Å", "log10_prefactor": 14.6}, {"step": "CH* + O* → HCO*", "times": "3", "rev-vdW-DF2": [0.26, 0.91, 2.9, 4.6, 5.8], "r²SCAN+rVV10": [0.32, 1.0, 1.9, 3.8, 5.1], "optB88-vdW": [0.23, 0.84, 3.7, 5.2, 6.3], "RPBE": [0.28, 0.93, 2.7, 4.4, 5.7], "bonds_at_the_saddle": "C–O 1.99 Å", "log10_prefactor": 12.6}, {"step": "C* + O* → CO*", "times": "2", "rev-vdW-DF2": [-0.7, 1.42, -2.4, 0.2, 2.1], "r²SCAN+rVV10": [-0.64, 1.54, -3.7, -0.9, 1.2], "optB88-vdW": [-0.81, 1.34, -1.6, 0.9, 2.7], "RPBE": [-1.04, 1.44, -2.6, 0.1, 2.0], "bonds_at_the_saddle": "C–O 2.00 Å", "log10_prefactor": 12.7}, {"step": "CO* + O* → CO2*", "times": "13", "rev-vdW-DF2": [0.86, 0.95, 2.3, 4.0, 5.2], "r²SCAN+rVV10": [0.84, 1.04, 1.4, 3.3, 4.6], "optB88-vdW": [0.95, 1.0, 1.4, 3.2, 4.5], "RPBE": [1.14, 1.14, -0.6, 1.6, 3.1], "bonds_at_the_saddle": "C–O 1.71 Å", "log10_prefactor": 12.4}, {"step": "CO2* → CO2(g)", "times": "13", "rev-vdW-DF2": [0.3, 0.3, 13.0, 13.1, 13.1], "r²SCAN+rVV10": [0.59, 0.59, 10.5, 11.6, 12.3], "optB88-vdW": [0.24, 0.24, 13.0, 13.1, 13.1], "RPBE": [-0.64, 0.0, 13.0, 13.1, 13.1], "log10_prefactor": 15.7}, {"step": "H* + O* → OH*", "times": "7", "rev-vdW-DF2": [-0.02, 0.82, 5.0, 6.5, 7.5], "r²SCAN+rVV10": [-0.02, 0.93, 3.8, 5.5, 6.7], "optB88-vdW": [-0.04, 0.86, 4.6, 6.1, 7.2], "RPBE": [-0.07, 0.84, 4.8, 6.2, 7.3], "bonds_at_the_saddle": "O–H 1.40 Å", "log10_prefactor": 13.6}, {"step": "2 OH* → H2O* + O*", "times": "7/2", "rev-vdW-DF2": [0.47, 0.47, 9.8, 10.8, 11.4], "r²SCAN+rVV10": [0.59, 0.59, 8.5, 9.7, 10.6], "optB88-vdW": [0.47, 0.47, 9.8, 10.8, 11.3], "RPBE": [0.35, 0.35, 10.9, 11.2, 11.5], "bonds_at_the_saddle": "O–H 1.22 Å, H–O 1.22 Å", "log10_prefactor": 14.9}, {"step": "H2O* → H2O(g)", "times": "7/2", "rev-vdW-DF2": [0.56, 0.56, 9.5, 10.3, 10.9], "r²SCAN+rVV10": [0.72, 0.72, 7.8, 9.0, 9.7], "optB88-vdW": [0.56, 0.56, 9.5, 10.3, 10.9], "RPBE": [0.14, 0.14, 13.0, 13.1, 13.1], "log10_prefactor": 15.3}]}, {"dose": "H2", "sum": "5 H2(g) + 5 O* → 5 H2O(g)", "steps": [{"step": "H2(g) → H2*", "times": "5", "rev-vdW-DF2": [-0.05, 0.0, 5.8, 5.7, 5.7], "r²SCAN+rVV10": [-0.07, 0.0, 5.8, 5.7, 5.7], "optB88-vdW": [-0.06, 0.0, 5.8, 5.7, 5.7], "RPBE": [0.03, 0.03, 5.8, 5.7, 5.7]}, {"step": "H2* → 2 H*, with no saddle by assumption", "times": "5", "note": "Many starts of H2* fell apart as they relaxed on the learned potential PET-MAD, so the simulation lets it split and rejoin with no saddle, beside any path that has one. DFT didn't test that.", "reaction_energy_eV": {"rev-vdW-DF2": -1.24, "r²SCAN+rVV10": -1.51, "optB88-vdW": -1.13, "RPBE": -1.04}}, {"step": "H* + O* → OH*", "times": "10", "values": "as above"}, {"step": "2 OH* → H2O* + O*", "times": "5", "values": "as above"}, {"step": "H2O* → H2O(g)", "times": "5", "values": "as above"}]}]}, "competing_reactions": {"fastest_steps_of_each_reactant_and_ligand": {"Ir(cod)(Cp)*": [{"step": "Ir(cod)(Cp)* + O* → Ir(cod)* + cyclo[CH(O)CHCHCHCH]*", "note": "Its top isn't a converged saddle, but is held where a learned potential's was.", "rev-vdW-DF2": [-3.19, 0.15, 10.9, 11.1, 11.3], "r²SCAN+rVV10": [-3.45, 0.14, 11.0, 11.2, 11.3], "optB88-vdW": [-3.2, 0.14, 11.0, 11.2, 11.3], "RPBE": [-2.48, 0.11, 11.4, 11.5, 11.6], "log10_prefactor": 12.4}, {"step": "Ir(cod)(Cp)* → Ir(cod)* + (Cp)*", "values": "as above"}, {"step": "Ir(cod)(Cp)* + O* → Ir(cyclo[CCHCHCHCH])(cod)* + OH*", "rev-vdW-DF2": [-3.7, 9.4, 9.9, 10.3], "r²SCAN+rVV10": [-4.03, 0.42, 9.3, 9.9, 10.2], "optB88-vdW": [-3.63, 0.48, 8.7, 9.4, 9.8], "RPBE": [-2.74, 0.64, 6.9, 7.9, 8.6], "bonds_at_the_saddle": "C–H 1.42 Å, H–O 1.18 Å", "log10_prefactor": 13.6}, {"step": "Ir(cod)(Cp)* → Ir(cod)Cp(g)", "rev-vdW-DF2": [1.78, 1.78, -1.1, 2.1, 4.4], "r²SCAN+rVV10": [2.21, 2.21, -5.7, -1.6, 1.1], "optB88-vdW": [1.71, 1.71, -0.5, 2.7, 4.8], "RPBE": [0.07, 0.07, 13.0, 13.1, 13.1], "log10_prefactor": 17.7}], "H2*": [{"step": "H2* → 2 H*, with no saddle by assumption", "values": "as above"}, {"step": "H2* → H2(g)", "values": "as above"}], "cod*": [{"step": "cod* → cyclo[CH2CH2CHCHCH2CHCHCH]* + H*", "rev-vdW-DF2": [-0.71, 0.35, 9.4, 10.0, 10.4], "r²SCAN+rVV10": [-0.87, 0.33, 9.7, 10.2, 10.6], "optB88-vdW": [-0.64, 0.4, 8.9, 9.6, 10.0], "RPBE": [-0.58, 0.43, 8.6, 9.3, 9.8], "bonds_at_the_saddle": "C–H 1.18 Å", "log10_prefactor": 13.1}, {"step": "cod* → cyclo[CCH2CH2CHCHCH2CH2CH]* + H*", "rev-vdW-DF2": [-0.25, 0.53, 9.2, 9.9, 10.5], "r²SCAN+rVV10": [-0.43, 0.51, 9.4, 10.1, 10.6], "optB88-vdW": [-0.1, 0.6, 8.5, 9.3, 9.9], "RPBE": [-0.06, 0.6, 8.5, 9.4, 10.0], "bonds_at_the_saddle": "C–H 1.51 Å", "log10_prefactor": 14.6}, {"step": "cod* + O* → cyclo[CCH2CH2CHCHCH2CH2CH]* + OH*", "rev-vdW-DF2": [-0.27, 0.75, 6.1, 7.2, 8.1], "r²SCAN+rVV10": [-0.45, 0.76, 5.9, 7.1, 8.0], "optB88-vdW": [-0.14, 0.81, 5.4, 6.7, 7.6], "RPBE": [-0.13, 0.86, 4.9, 6.3, 7.2], "bonds_at_the_saddle": "C–H 1.37 Å, H–O 1.25 Å", "log10_prefactor": 13.8}, {"step": "cod* → cod(g)", "rev-vdW-DF2": [2.84, 2.84, -11.4, -6.1, -2.4], "r²SCAN+rVV10": [3.3, 3.3, -16.3, -10.1, -5.8], "optB88-vdW": [2.72, 2.72, -10.1, -5.0, -1.5], "RPBE": [0.82, 0.82, 10.1, 11.7, 12.7], "log10_prefactor": 18.9}], "(Cp)*": [{"step": "(Cp)* → CHCHCHCHCH*", "values": "as above"}, {"step": "(Cp)* + O* → cyclo[CCHCHCHCH]* + OH*", "rev-vdW-DF2": [0.54, 1.08, 1.6, 3.5, 4.8], "r²SCAN+rVV10": [0.5, 1.09, 1.6, 3.5, 4.8], "optB88-vdW": [0.56, 1.14, 1.0, 3.0, 4.4], "RPBE": [0.55, 1.15, 0.9, 2.9, 4.3], "bonds_at_the_saddle": "C–H 1.71 Å, H–O 1.05 Å", "log10_prefactor": 13.0}, {"step": "(Cp)* → cyclo[CCHCHCHCH]* + H*", "rev-vdW-DF2": [0.57, 1.29, 1.0, 3.2, 4.8], "r²SCAN+rVV10": [0.51, 1.31, 0.8, 3.0, 4.6], "optB88-vdW": [0.6, 1.32, 0.7, 2.9, 4.5], "RPBE": [0.62, 1.33, 0.7, 2.9, 4.5], "bonds_at_the_saddle": "C–H 1.62 Å", "log10_prefactor": 14.6}]}, "the_precursor_alone": {"about": "One dose and purge of the precursor on the clean face at 400 °C, in rev-vdW-DF2's simulation.", "gases_given_off_less_taken_up_per_nm2": {"H2(g)": 8.1, "Ir(cod)Cp(g)": -1.5}, "left_on_each_nm2": {"C*": 1.6, "CCHCHCCCHCHC*": 1.4, "CCHCHC*": 0.97, "CHCCHC*": 0.28, "CCHCHCC*": 0.13}, "one_of_its_routes": "Ir(cod)Cp(g) → Ir(s) + CCHCHCCCHCHC* + CHCCHC* + 11/2 H2(g) + C*", "steps": [{"step": "Ir(cod)Cp(g) → Ir(cod)(Cp)*", "values": "as above"}, {"step": "Ir(cod)(Cp)* → Ir(cod)* + (Cp)*", "values": "as above"}, {"step": "Ir(cod)* → Ir(cyclo[CCH2CH2CHCHCH2CH2CH])* + H*", "values": "as above"}, {"step": "Ir(cyclo[CCH2CH2CHCHCH2CH2CH])* → Ir* + cyclo[CCH2CH2CHCHCH2CH2CH]*", "values": "as above"}, {"step": "cyclo[CCH2CH2CHCHCH2CH2CH]* → cyclo[CCCH2CH2CHCHCH2CH2]* + H*", "values": "as above"}, {"step": "cyclo[CCCH2CH2CHCHCH2CH2]* → cyclo[CCCH2CH2CCHCH2CH2]* + H*", "values": "as above"}, {"step": "cyclo[CCCH2CH2CCHCH2CH2]* → cyclo[CCCH2CH2CCCH2CH2]* + H*", "values": "as above"}, {"step": "cyclo[CCCH2CH2CCCH2CH2]* → cyclo[CCCH2CH2CCCH2CH]* + H*", "values": "as above"}, {"step": "cyclo[CCCH2CH2CCCH2CH]* → cyclo[CCCH2CH2CCCHCH]* + H*", "values": "as above"}, {"step": "cyclo[CCCH2CH2CCCHCH]* → cyclo[CCCH2CHCCCHCH]* + H*", "values": "as above"}, {"step": "cyclo[CCCH2CHCCCHCH]* → CCH2CHCCCHCHC*", "values": "as above"}, {"step": "CCH2CHCCCHCHC* → CCHCHCCCHCHC* + H*", "values": "as above"}, {"step": "(Cp)* → CHCHCHCHCH*", "values": "as above"}, {"step": "CHCHCHCHCH* → CHCHCCHCH* + H*", "values": "as above"}, {"step": "CHCHCCHCH* → CHCHCCHC* + H*", "values": "as above"}, {"step": "CHCHCCHC* → CHCCHC* + CH*", "rev-vdW-DF2": [-0.4, 1.25, 0.4, 2.7, 4.2], "r²SCAN+rVV10": [-0.44, 1.28, 0.2, 2.5, 4.1], "optB88-vdW": [-0.26, 1.3, -0.1, 2.2, 3.9], "RPBE": [-0.42, 1.24, 0.6, 2.8, 4.4], "bonds_at_the_saddle": "C–C 2.03 Å", "log10_prefactor": 13.7}, {"step": "CH* → C* + H*", "rev-vdW-DF2": [0.09, 1.03, 3.5, 5.2, 6.5], "r²SCAN+rVV10": [0.01, 1.06, 3.3, 5.0, 6.3], "optB88-vdW": [0.13, 1.09, 2.9, 4.8, 6.1], "RPBE": [0.14, 1.08, 3.0, 4.8, 6.1], "bonds_at_the_saddle": "C–H 1.46 Å", "log10_prefactor": 14.3}, {"step": "2 H* → H2*, with no saddle by assumption", "times": "11/2", "values": "as above"}, {"step": "H2* → H2(g)", "times": "11/2", "values": "as above"}, {"step": "Ir* → Ir(s)", "values": "as above"}]}, "by_thermodynamics": {"about": "Each reactant's most favourable overall reaction by itself or with the film, whatever its rate, among the calculated solids and this network's gases, by rev-vdW-DF2's free energy at 300 °C.", "Ir(cod)Cp": {"reaction": "Ir(cod)Cp(g) → Ir(s) + 35/4 C(s) + 17/4 CH4(g)", "electronic energy, and free energy at 200, 300 and 400 °C with each gas at 1 bar, in eV": {"rev-vdW-DF2": [-5.72, -8.02, -8.45, -8.87], "r²SCAN+rVV10": [-5.9, -8.21, -8.64, -9.05], "optB88-vdW": [-5.9, -8.2, -8.63, -9.05], "RPBE": [-4.98, -7.28, -7.71, -8.12]}, "agreement": "The functionals agree on the sign at 300 °C, where they differ by up to 0.93 eV, or 11% of its mean size."}, "O3": {"reaction": "3/2 Ir(s) + O3(g) → 3/2 IrO2(s)", "electronic energy, and free energy at 200, 300 and 400 °C with each gas at 1 bar, in eV": {"rev-vdW-DF2": [-5.52, -4.38, -4.16, -3.93], "r²SCAN+rVV10": [-6.27, -5.12, -4.9, -4.68], "optB88-vdW": [-5.96, -4.81, -4.59, -4.37], "RPBE": [-4.19, -3.04, -2.82, -2.6]}, "agreement": "The functionals agree on the sign at 300 °C, where they differ by up to 2.08 eV, or 51% of its mean size."}, "H2": "none"}, "decomposition_in_the_gas": {"method": "Single points in Gaussian bases in our DFT code, on PBE0-D3(BJ) structures, for the single steps that a search with the learned potential OrbMol-v2 found likeliest. Saddles have transition-state theory's rates, and bonds that break without one a ceiling, from rejoining at every collision. The rates are for 10 Pa of the vapour in 100 Pa of N2, and are forward ones alone, so less is lost where the products rejoin. Surfaces, chains and routes of several steps aren't counted, and can be far faster. Against 5 measured rates of silanes' and aluminium alkyls' eliminations at high pressure, the rates were off by a mean factor of 18.1 in ωB97M-V, 19.8 in PBE0-D3(BJ) and 86.0 in r²SCAN-D4. As free-energy barriers, in ωB97M-V, 8 differences between them of over 0.2 eV (0.68 on average) were 29% off, and 100% had the right sign. So ωB97M-V missed our pass mark (tenfold, with differences under 50% off and 85% right in sign). No transition metal's rate was checked, nor the slowing at low pressure. These rates aren't in the simulation.", "Ir(cod)Cp": {"fastest_at_400_°C": "Ir(cod)Cp → Ir(cyclo[CH2CH2CHCHCH2CHCHCH])Cp + H", "doubts": ["A cyclic diene can pass its hydrogens to the metal and on to another ligand, or lose them as H2, in several steps, which the total lacks."], "log10 of a ceiling on the calculated channels' forward rate per second at 200, 300 and 400 °C": {"ωB97M-V": [-25.0, -17.6, -12.3], "PBE0-D3(BJ)": [-23.2, -16.1, -11.0], "r²SCAN-D4": [-22.3, -15.3, -10.4], "ωB97M(2)": [-25.1, -17.7, -12.4]}}, "O3": {"fastest_at_400_°C": "O3 → O2 + O", "log10 of a ceiling on the calculated channels' forward rate per second at 200, 300 and 400 °C": {"ωB97M-V": [0.5, 1.8, 2.7], "PBE0-D3(BJ)": [0.5, 1.8, 2.7], "r²SCAN-D4": [-1.4, 0.2, 1.4], "ωB97M(2)": [0.3, 1.6, 2.5], "CCSD(T)": [-1.6, 0.1, 1.3]}}, "H2": {"fastest_at_400_°C": "H2 → 2 H", "log10 of a ceiling on the calculated channels' forward rate per second at 200, 300 and 400 °C": {"ωB97M-V": [-39.8, -31.6, -25.8], "PBE0-D3(BJ)": [-38.0, -30.1, -24.5], "r²SCAN-D4": [-39.4, -31.3, -25.6], "ωB97M(2)": [-39.8, -31.6, -25.8], "CCSD(T)": [-40.2, -31.9, -26.1]}}}}, "simulated_growth": {"about": "Simulated every 25 °C. Growth is the metal's atoms a nm² in the last cycle, and counts from 0.15. It's unlimited, as in chemical vapour deposition, if it's over 30 or if a dose of the precursor by itself still deposits over a quarter as much after 200 to 1,900 s of it, on the shared steps, which lack any traps or routes that this cycle's add. That deposit may then still be changing, by tenfold or more. What one reactant deposits otherwise is named at about that share, and etching is a net loss of the metal. Such rates assume an endless supply of gas. Self-limited growth needn't be saturated, since the cycle may clear the residues that stop a reactant by itself. A window is where growth is self-limited, the metal's share of the deposit is within 9 at.% of the film's, the precursor doesn't go on depositing with its residues, and no foreign solid is named. One is named only if it's favoured at the end of every dose (in unlimited growth, of the precursor's), among the elements and the incomplete set of compounds, nearly all binary, that were calculated. The face also has to hold over one atom a nm² of each of its foreign elements, even if only in whole ligands, so a solid may be favoured within a window too. Of several, the one that gains most for each of its atoms is named, though another may be more stable. Where the cycles swing, and no solid passes that test in all of them, one that passes it in over half of them is named. All four functionals put every checked deposition from a halide, a carbonyl or RuO4 too far uphill, by about half of its enthalpy's mean size, so a lack of growth, or etching, may be false even where they agree.", "doubt": "The precursor's carbon has no sink in the model's main runs, so any that stays shuts the face, and limits the growth by assumption. A lack of deposition by the precursor alone, or a window's upper end, is therefore no sign that it's stable. In the other limit, if its carbon can also become graphite with no barrier, which may be too easy, the precursor alone first goes on depositing at 300 °C in rev-vdW-DF2. Only bare C atoms and chains become graphite, so any other fragments can jam the face, and delay that by over 100 K. IrO2 or IrO3 leaves as fast as its vapour pressure in the model allows at 325 to 650 °C in rev-vdW-DF2; 500 to 650 °C in r²SCAN+rVV10; 350 to 650 °C in optB88-vdW. That rate is an upper bound, and the pressure can be several powers of ten off, so any etching, onset or end of growth there is unsure. Up to 400 °C the film is etched as IrO3 in only some functionals (375 to 400 °C in rev-vdW-DF2; 400 °C in optB88-vdW; 50 to 400 °C in RPBE), so that may be their error. At 50 °C that gas's vapour pressure is about 1e-21 Pa in rev-vdW-DF2, 1e-30 Pa in r²SCAN+rVV10, 1e-22 Pa in optB88-vdW and 1e2 Pa in RPBE.", "rev-vdW-DF2": {"outcomes": {"50 °C": "no growth of Ir", "75 to 100 °C": "no growth of Ir, with solid C favoured", "125 to 200 °C": "no growth of Ir", "225 to 350 °C": "self-limited growth", "375 to 650 °C": "etching"}, "°C": [100, 150, 200, 250, 300, 350, 400], "Ir in a cycle": [0, 0, 0.017, 1.7, 1.6, 1.2, -5.2], "Ir from the precursor alone, with no sink for its carbon": [0, 0, 0, 0, 0, 0, 0], "Ir from the precursor alone, if its residues can form solids, and its carbon graphite, with no barrier": [0, 0, 0, 0, 1.8, 3.3, 51], "C left in broken ligands by its first dose": [19, 22, 22, 22, 22, 21, 19], "at_200_°C_where_the_cycles_give_no_growth": {"left_on_each_nm2": {"CHCHCCCHCHC*": 2.6, "H*": 0.082}, "most_limiting_step": "CCHCHCCCHCHC* → CHCHCCCHCHC* + C*, in the dose and purge of O3. Its barrier on the bare face is 1.45 eV. Made ten times faster both ways, it raises the growth a few cycles later from 0.017 to 1.2, the most of 57 tried that pile up no residue. Over the last 20 of 200 more cycles the mean growth is 1.2 with that haste, and 0.017 without."}}, "r²SCAN+rVV10": {"outcomes": {"50 °C": "no growth of Ir", "75 to 100 °C": "no growth of Ir, with solid C favoured", "125 to 225 °C": "no growth of Ir", "250 to 550 °C": "self-limited growth", "575 to 650 °C": "etching"}, "°C": [100, 150, 200, 250, 300, 350, 400], "Ir in a cycle": [0, 0, 0, 0.9, 1.7, 1.7, 1.7], "Ir from the precursor alone, with no sink for its carbon": [0, 0, 0, 0, 0, 0, 0], "Ir from the precursor alone, if its residues can form solids, and its carbon graphite, with no barrier": [0, 0, 0, 0, 0.67, 0.011, 3.9], "C left in broken ligands by its first dose": [21, 22, 22, 22, 22, 22, 21], "at_225_°C_where_the_cycles_give_no_growth": {"left_on_each_nm2": {"H*": 4.6, "CHCHCCCHCHC*": 1.6, "CCHCHCCCHCHC*": 1.3}, "most_limiting_step": "CCHCHCC* → CCHCHC* + C*, in the dose and purge of O3. Its barrier on the bare face is 1.50 eV. Made ten times faster both ways, it raises the growth a few cycles later from 8.6e-05 to 0.00041, the most of 1 tried that pile up no residue. Over the last 20 of 200 more cycles the mean growth is 0.00016 with that haste, and 0.0001 without."}}, "optB88-vdW": {"outcomes": {"50 to 100 °C": "no growth of Ir", "125 °C": "no growth of Ir, with solid C favoured", "150 to 200 °C": "no growth of Ir", "225 to 375 °C": "self-limited growth", "400 to 650 °C": "etching"}, "°C": [100, 150, 200, 250, 300, 350, 400], "Ir in a cycle": [0, 0, 0, 1.7, 1.6, 1.5, -0.55], "Ir from the precursor alone, with no sink for its carbon": [0, 0, 0, 0, 0, 0, 0], "Ir from the precursor alone, if its residues can form solids, and its carbon graphite, with no barrier": [0, 0, 0.006, 0, 0.0053, 2.8, 24], "still_changing_in_the_last_cycle": "75 °C", "C left in broken ligands by its first dose": [14, 22, 22, 22, 22, 21, 20], "at_200_°C_where_the_cycles_give_no_growth": {"left_on_each_nm2": {"CCHCHCCCHCHC*": 1.6, "CHCHCCCHCHC*": 1.4}, "most_limiting_step": "CCHCHCC* → CCHCHC* + C*, in the dose and purge of O3. Its barrier on the bare face is 1.49 eV. Made ten times faster both ways, it raises the growth a few cycles later from 2.2e-05 to 7.2e-05, the most of 2 tried that pile up no residue. Over the last 20 of 200 more cycles the mean growth is 4.1e-05 with that haste, and 1.9e-05 without."}}, "RPBE": {"outcomes": {"50 to 650 °C": "etching"}, "°C": [100, 150, 200, 250, 300, 350, 400], "Ir in a cycle": [-1500, -16000000, -15000000, -14000000, -12000000, -11000000, -10000000], "Ir from the precursor alone, with no sink for its carbon": [0, 0, 0.013, 0, 0, 0, 0], "Ir from the precursor alone, if its residues can form solids, and its carbon graphite, with no barrier": [0, 0, 0.013, 0.009, 0.011, 0.016, 0.022], "C left in broken ligands by its first dose": [0.15, 0.24, 0.33, 0.42, 0.51, 0.63, 0.76]}, "rev-vdW-DF2, if every adsorbate crowds every other": {"50 to 75 °C": "no growth of Ir", "100 to 125 °C": "no growth of Ir, with solid C favoured", "150 °C": "no growth of Ir", "175 to 225 °C": "no growth of Ir, with solid C favoured", "250 to 275 °C": "self-limited growth", "300 to 325 °C": "self-limited growth, with solid C favoured", "350 °C": "self-limited growth", "375 to 650 °C": "etching"}}, "one_simulated_cycle": {"about": "Cycle 3 of rev-vdW-DF2's simulation at 300 °C, on each nm². Only the largest amounts are given.", "doses": [{"dose": "Ir(cod)Cp", "gases_given_off_less_taken_up": {"H2(g)": 8.5, "Ir(cod)Cp(g)": -1.7, "C2H2(g)": 0.017, "CH2CHCCH(g)": 0.011}, "left_after_its_purge": {"CCHCHCCCHCHC*": 1.7, "CHCHCCHC*": 0.67, "CHCCHC*": 0.55, "C*": 0.51, "CHCHCCHCH*": 0.15, "CCHCHCHC*": 0.13}}, {"dose": "O3", "gases_given_off_less_taken_up": {"O2(g)": 24000000, "O3(g)": -16000000, "CO2(g)": 22, "H2O(g)": 5.6, "CO(g)": 0.015, "IrO3(g)": 0.015}, "left_after_its_purge": {"O*": 13}}, {"dose": "H2", "gases_given_off_less_taken_up": {"H2(g)": -13, "H2O(g)": 13}, "left_after_its_purge": {}}]}, "simulated_window_up_to_400_°C": {"rev-vdW-DF2": "225 to 350 °C", "r²SCAN+rVV10": "250 to 400 °C", "optB88-vdW": "225 to 375 °C", "RPBE": "none", "agreement": "The functionals disagree on whether there is one.", "rev-vdW-DF2, if every adsorbate crowds every other": "250 to 275 and 350 °C", "rev-vdW-DF2, if the steps whose tops weren't found have no barrier": "225 to 350 °C", "what the precursor's own deposition leaves of each window if its carbon can also become graphite with no barrier": {"rev-vdW-DF2": "225 to 275 °C", "r²SCAN+rVV10": "250 to 275 and 350 to 375 °C", "optB88-vdW": "225 to 300 °C"}, "caveat": "Within rev-vdW-DF2's window, a long dose of the precursor by itself favours solid C. It might go on decomposing on that solid, which the model can't show, so a real window may end far lower.", "solids_within_a_cycle": "At 300 °C rev-vdW-DF2 favours solid C after Ir(cod)Cp, by 1.38 eV an atom; and IrO2 after O3, by 0.43 eV an atom. The model keeps such atoms on top, for another dose to remove, so a real film may be less pure, or that solid."}}